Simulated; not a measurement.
{"formula": "C6H2N10O10", "space_group": "P2_1/c", "property": "effective masses", "method": {"name": "r²SCAN+rVV10 without spin–orbit coupling or phonons, as the bare bands' conductivity masses, averaged over each edge's carriers at 300 K", "program": "The DFT code and BoltzTraP2 26.3.1"}, "notes": ["A carrier's mass is the harmonic mean over directions.", "The distance to the next band is the least at one k-point, among the states within 0.1 eV of the edge.", "A density-of-states mass gives the effective density of states at 300 K, and can lie under the conductivity mass where a band isn't parabolic.", "Values are capped at 50 mₑ. A heavier mass is only rough, and the interpolation's noise can make it far too light.", "Coordinates of k are in the reciprocal axes of the conventional cell.", "The remaining notes are on the crystal's structure and ground state.", "In a crystal of molecules, the gap in r²SCAN+rVV10 was typically 35 to 45% narrower than by G₀W₀ in our tests."], "values": {"electron_mass_mₑ": 13, "electron_masses_by_direction_mₑ": {"along c": 6.1, "along b": 16, "normal to the bc plane": "over 50"}, "electron_density_of_states_mass_mₑ": 12, "effective_density_of_conduction_states_at_300_K_per_cm3": 1e+21, "conduction_bottom_at": "zone-boundary point k = (0.5, 0, 0)", "distance_to_the_next_conduction_band_eV": 0.0, "hole_mass_mₑ": 27, "hole_masses_by_direction_mₑ": {"at 6° from the normal to the bc plane": 14, "at 6° from c": "over 50", "along b": "over 50"}, "hole_density_of_states_mass_mₑ": 18, "effective_density_of_valence_states_at_300_K_per_cm3": 1.9e+21, "valence_top_at": "zone-boundary point k = (0.5, 0, 0)", "distance_to_the_next_valence_band_eV": 0.0}, "structure": {"cell": {"a": 7.219, "b": 7.395, "c": 13.47, "beta": 118.54}, "sites": [["C", "4e", 0.0294, 0.1531, 0.1024], ["C", "4e", 0.2285, 0.2425, 0.1481], ["C", "4e", 0.4057, 0.212, 0.1241], ["H", "4e", 0.4656, 0.0738, 0.1374], ["O", "4e", 0.0507, 0.154, 0.7236], ["O", "4e", 0.1925, 0.138, 0.4534], ["O", "4e", 0.3084, 0.7198, 0.7022], ["O", "4e", 0.3934, 0.5231, 0.8368], ["O", "4e", 0.457, 0.203, 0.9666], ["N", "4e", 0.0591, 0.5208, 0.4792], ["N", "4e", 0.0755, 0.719, 0.3487], ["N", "4e", 0.2379, 0.1384, 0.7211], ["N", "4e", 0.3449, 0.2358, 0.5024], ["N", "4e", 0.4129, 0.6655, 0.7983]], "relaxed_in": "r²SCAN+rVV10", "starting_structure": "a measured one from the Crystallography Open Database"}, "ground_state": {"method": "r²SCAN+rVV10", "program": "dft", "energy_above_hull_meV_per_atom": 894, "magnetic_order": "none"}, "notes_on_the_results": {"notes": ["Electrons, whose edge lies at the zone-boundary point k = (0.5, 0, 0): 6.09 mₑ along c, 15.7 along b and 300 normal to the bc plane, with a harmonic mean of 13.0. Their density-of-states mass, with all bands and valleys, is 11.8 mₑ. At the edge's own wavevector, the next band lies 0.13 eV higher. Among the states within 0.1 eV of the edge, that vertical distance falls to zero.", "Holes, whose edge lies at the zone-boundary point k = (0.5, 0, 0): 13.8 mₑ at 6° from the normal to the bc plane, 52 at 6° from c and 57 along b, with a harmonic mean of 27.5. Their density-of-states mass, with all bands and valleys, is 18.0 mₑ. At the edge's own wavevector, the next band lies 0.06 eV lower. Among the states within 0.1 eV of the edge, that vertical distance falls to zero.", "The interpolation failed our checks on a uniform k-mesh of 90 points, so these masses are from one of 240, with any finer points near the band edges."], "on_the_method": {"known_error": "We have no test on crystals of molecules or on bands as narrow as its electrons' and holes', whose masses depend strongly on the functional, and whose real carriers often hop as small polarons."}}, "run_times": {"this_property": ["r²SCAN+rVV10 single point with band energies, 12 runs (56 atoms, 18 k-points): from 8 s (bands at 2 k-points) to 2.4 min (bands at 320 k-points) on 16 vCPUs (Intel Xeon), summing to 16 min.", "BoltzTraP2, band interpolation and Boltzmann transport (56 atoms, 4 bands, 135 irreducible k-points): 3 s on 4 vCPUs (AMD EPYC).", "BoltzTraP2, band interpolation and Boltzmann transport (56 atoms, 4 bands, 1,001 irreducible k-points): 32 s on 32 vCPUs (AMD EPYC).", "Together these used 4.6 vCPU-hours."]}}